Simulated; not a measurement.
{"formula": "C14H18Cl4MoN2", "space_group": "C2/m", "property": "band gap", "method": {"name": "HSE06, without phonons or spin–orbit coupling", "program": "dft", "known_error": "In our one test on a magnet of a 4d or 5d metal HSE06's gap was about 2 eV wider than the measured one, and in 44 magnetic insulators of 3d metals it missed by 0.7 eV on average."}, "notes": ["The least direct gap is taken within one spin.", "Coordinates of k are in the reciprocal axes of the conventional cell.", "The remaining notes are on the crystal's structure and ground state.", "r²SCAN+rVV10 can choose the wrong magnetic order, or give one to a crystal that really has none."], "caution": "The crystal's structure or ground state is in some doubt; see the notes after the results.", "values": {"band_gap_eV": 1.74, "gap_type": "indirect", "valence_top_at": "zone-boundary point k = (0, 0, 0.5)", "conduction_bottom_at": "zone-boundary point k = (1, 0, 0)", "least_direct_gap_eV": 1.78, "least_direct_gap_at": "zone-boundary point k = (1, 0, 0)"}, "structure": {"cell": {"a": 16.191, "b": 7.256, "c": 7.031, "beta": 98.05}, "sites": [["N", "4i", 0.1202, 0, 0.1864], ["H", "4i", 0.0645, 0, 0.4338], ["H", "4i", 0.1884, 0, 0.9595], ["H", "4i", 0.1949, 0, 0.6542], ["H", "4i", 0.3258, 0, 0.1627], ["H", "4i", 0.4145, 0, 0.8509], ["H", "8j", 0.1081, 0.3808, 0.4827], ["H", "8j", 0.1805, 0.3779, 0.1864], ["Mo", "2a", 0, 0, 0], ["C", "4i", 0.1235, 0, 0.3783], ["C", "4i", 0.1931, 0, 0.1144], ["C", "4i", 0.1978, 0, 0.5016], ["C", "4i", 0.2694, 0, 0.2291], ["C", "4i", 0.2737, 0, 0.4295], ["C", "4i", 0.3519, 0, 0.7704], ["C", "4i", 0.3562, 0, 0.5561], ["Cl", "8j", 0.0482, 0.2283, 0.8053]], "relaxed_in": "r²SCAN+rVV10", "starting_structure": "a measured one from the Crystallography Open Database"}, "ground_state": {"method": "r²SCAN+rVV10", "program": "dft", "energy_above_hull_meV_per_atom": 139, "band_gap_eV": 0.62, "magnetic_order": "ferromagnetic", "kind_of_order_is_decided_in_this_method": false}, "notes_on_the_results": {"notes": ["Both edges belong to the majority spin.", "The remaining notes are on the crystal's structure and ground state.", "Its volume ends 7% smaller than in the measured structure from which it began. The calculation leaves out thermal and zero-point expansion.", "The magnetic order is undecided, since the lowest states are too close to rank with confidence. The spins lie 7.0 Å or more apart and hardly couple, so they would be paramagnetic at all but the lowest temperatures.", "The gap depends on the order: in r²SCAN+rVV10 and on the same k-points, another state, with opposed spins and no net moment, has a gap that is 0.06 eV wider."]}, "run_times": {"this_property": ["HSE06 single point with band energies (39 atoms, 24 k-points, bands at 5 k-points, spin-polarised): 45 s on 16 vCPUs (AMD EPYC)."]}}